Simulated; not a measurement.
{"formula": "Lu2Nb2O7", "space_group": "Fd-3m", "property": "relaxed structure and formation energy", "method": {"name": "r²SCAN", "program": "dft", "known_error": "On oxides and halides in our tests, it missed measured formation enthalpies by 0.07 eV per atom and volumes by 1% on average. Its competing phases and elements may have used any of our builds. Put on one zero, their energies agreed within 0.13 meV per atom in nine of ten, but about one magnetic run in fifty ended in another state."}, "notes": ["A learned potential took the relaxation's first steps, and DFT finished it. No distortion of lower symmetry was looked for, except any that an order of spins or orbitals brings, so the crystal may be unstable against one.", "The hull is built from a list of measured and predicted phases of these elements, in the same method. Most of those were relaxed by a learned potential and then loosely by DFT, which in a few left the potential's cell as it was.", "In our tests the cohesive energies of 22 transition metals missed by 0.4 eV per atom on average, and a compound carries its elements' errors in proportion.", "A label such as O1 counts that element's sites, in the structure's order.", "The formation energy is relative to hcp Lu (ferromagnetic in r²SCAN, unlike the real metal; the moments lower that metal by about 25 meV per Lu atom), bcc Nb and O₂ molecules.", "Our list of phases has no other structure of this formula, so none was compared.", "The relaxed crystal is itself among the listed phases, one from the Materials Project.", "Without a U, r²SCAN can turn an insulating oxide or halide with moments into a metal.", "r²SCAN can give a metal moments that are too large, or that the real one lacks, and can choose the wrong order."], "caution": "Some of these results are doubtful; see the notes after them.", "values": {"formation_energy_eV_per_atom": -3.256, "energy_above_hull_meV_per_atom": 89, "cohesive_energy_eV_per_atom": 7.02, "band_gap_eV": 0.0, "states_at_fermi_level_per_eV_per_atom": 0.03, "unenhanced_sommerfeld_coefficient_mJ_per_K2_per_mol_of_atoms": 0.08, "density_g_per_cm3": 8.1, "volume_Å3_per_atom": 12.08, "magnetic_order": "antiferromagnetic", "kind_of_order_is_decided_in_this_method": true, "net_moment_μB_per_formula_unit": 0.0, "dimensions_of_bonding": 3, "is_polar": false, "nearest_neighbours_Å": {"Nb–O": 2.05, "Lu–O": 2.21}, "neighbours": {"Lu": "8 O (2 at 2.21 and 6 at 2.39 Å) [LuO₈ cube]", "Nb": "6 O at 2.05 Å [NbO₆ octahedron, angles 78 to 102°]", "O1": "4 Lu at 2.21 Å", "O2": "2 Nb at 2.05 Å (123° apart) and 2 Lu at 2.39 Å"}, "shortest_distances_of_other_pairs_Å": {"Lu–Lu": 3.61, "Lu–Nb": 3.61, "Nb–Nb": 3.61}, "lowest_mixture_of_other_formulas": [{"formula": "LuNbO4", "space_group": "C2/c", "share_of_atoms": 0.727, "formation_energy_eV_per_atom": -3.426, "structure_is_from": "the Materials Project"}, {"formula": "Lu2O3", "space_group": "Ia-3", "share_of_atoms": 0.151, "formation_energy_eV_per_atom": -3.86, "structure_is_from": "the Materials Project"}, {"formula": "NbO", "space_group": "Pm-3m", "share_of_atoms": 0.121, "formation_energy_eV_per_atom": -2.218, "structure_is_from": "the Materials Project"}], "energy_above_that_mixture_meV_per_atom": 89}, "structure": {"origin_choice": 2, "cell": {"a": 10.206}, "sites": [["Lu", "16c", 0, 0, 0], ["Nb", "16d", 0.5, 0.5, 0.5], ["O", "8a", 0.125, 0.125, 0.125], ["O", "48f", 0.4039, 0.125, 0.125]], "relaxed_in": "r²SCAN", "before_relaxation": {"source": "a calculated one from the Materials Project", "space_group": "Fd-3m", "origin_choice": 2, "cell": {"a": 10.242}, "sites": [["Lu", "16c", 0, 0, 0], ["Nb", "16d", 0.5, 0.5, 0.5], ["O", "8a", 0.125, 0.125, 0.125], ["O", "48f", 0.4007, 0.125, 0.125]]}}, "notes_on_the_results": {"notes": ["The states at the Fermi level are averaged over about 0.1 eV. Its bands overlap so little that this average may be what gives it most of them, so they and the Sommerfeld coefficient are only rough.", "Through its 8 O, Lu shares edges with 6 Lu and 6 Nb. Through its 6 O, Nb shares edges with 6 Lu, and corners with 6 Nb (Nb–O–Nb 123°).", "In its magnetic order, a distortion strains the crystal by up to 0.4% and shifts atoms by up to 0.01 Å, which is averaged out in the structure that is given.", "It has no gap, as the valence and conduction bands overlap, by at least 0.03 eV."]}, "run_times": {"relaxation_and_ground_state": ["The learned potential PET-MAD, first guess at the structure, which DFT may not use (22 atoms): 34 s on 4 vCPUs (AMD EPYC).", "r²SCAN single point, 7 runs (22 atoms): from 7 s (4×4×4 k-mesh, spin-polarised, light settings) to 45 s (4×4×4 k-mesh, spin-polarised) on 4 vCPUs, summing to 2.8 min.", "r²SCAN single point, 3 runs (spin-polarised): from 17 s (44 atoms, 32 k-points, light settings) to 31 s (22 atoms, 7×7×7 k-mesh) on 16 vCPUs, summing to 67 s.", "r²SCAN relaxation, 2 runs (22 atoms): 11 s (6×6×6 k-mesh, 5 steps) and 54 s (196 k-points, spin-polarised, 4 steps) on 4 vCPUs (AMD EPYC 9R45).", "r²SCAN relaxation (22 atoms, 6×6×6 k-mesh, spin-polarised, 6 steps): 5 s on one H100 GPU.", "r²SCAN relaxation, 2 runs (22 atoms, spin-polarised): 24 s (7×7×7 k-mesh, 2 steps) and 32 s (6×6×6 k-mesh, 5 steps) on 16 vCPUs (AMD EPYC).", "r²SCAN single point with band energies (22 atoms, 7×7×7 k-mesh, bands at 153 k-points, spin-polarised): 56 s on 16 vCPUs (Intel Xeon).", "r²SCAN single point with band energies (22 atoms, 7×7×7 k-mesh, bands at 15 k-points, spin-polarised): 1.8 min on 4 vCPUs (Intel Xeon Platinum 8488C).", "Together these used 73 vCPU-minutes and 5 s of an H100."]}}